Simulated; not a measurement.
{"series": "A metal's adatom takes a ligand from the terrace and desorbs (the metal and its face: W on W(110); the element that it takes: Br; the atoms of that element that it already has: 3; its other ligands, which are O atoms: 0)", "what_changes": "the atoms of that element on the cell's terrace", "about": "These values are gathered from the members' own records, and the series may have further members that aren't given here. A pair of members is compared in the methods that have both. The methods disagree on it if two put it in opposite orders, each by more than any stated margin, and it's otherwise too close to tell if one is within that margin. Signs are counted likewise. A percentage is null where the mean size is within the margin. Agreement between methods doesn't show that they're right.", "quantities": [{"quantity": "the reaction energy of the ligand's uptake, to the lowest adsorbed product found, in eV", "methods_and_checks": ["Plane-wave PAW DFT on slabs in the DFT code, with no zero-point terms. A learned potential proposed the structures, r²SCAN+rVV10 converged them, and any other method is a single point on those. This sort of step hasn't been checked against measurements. In a related check of 14 measured bonds of H, O, Cl and I atoms to metals, r²SCAN+rVV10 overbound by a mean 12% (28% in the four with a halogen), where RPBE erred by 5%. RPBE has no dispersion term, so can put a state that dispersion binds, as it does a large adsorbed molecule, far too high. The methods' agreement is therefore also counted without it."], "members": [{"member": "1", "note": "Its own record lists a doubt. One of its adsorbed product's ligands still sits in a hollow of the terrace.", "r²SCAN+rVV10": 0.35, "rev-vdW-DF2": 0.42, "RPBE": 0.72}, {"member": "4", "note": "Its own record lists a doubt.", "r²SCAN+rVV10": 0.39, "rev-vdW-DF2": 0.42, "RPBE": 0.68}], "agreement": {"margin": 0.03, "all methods but RPBE": {"on_each_member's_sign": {"agree": 2, "disagree": 0}, "on_each_pair's_order": {"agree": 0, "disagree": 0, "too_close_to_tell": 1}}, "all methods": {"on_each_member's_sign": {"agree": 2, "disagree": 0}, "on_each_pair's_order": {"agree": 0, "disagree": 1}}, "rev-vdW-DF2 against r²SCAN+rVV10": {"on_each_member's_sign": {"agree": 2, "disagree": 0}, "on_each_pair's_order": {"agree": 0, "disagree": 0, "too_close_to_tell": 1}, "mean_difference": 0.05, "mean_absolute_difference_as_percent_of_the_mean_size": 13.5, "mean_absolute_difference_in_changes_between_members_as_percent_of_their_mean_size": 100.0}, "RPBE against r²SCAN+rVV10": {"on_each_member's_sign": {"agree": 2, "disagree": 0}, "on_each_pair's_order": {"agree": 0, "disagree": 1}, "mean_difference": 0.33, "mean_absolute_difference_as_percent_of_the_mean_size": 89.2, "mean_absolute_difference_in_changes_between_members_as_percent_of_their_mean_size": 200.0}}}, {"quantity": "the desorption energy of the lowest adsorbed product found, in eV", "methods_and_checks": ["Plane-wave PAW DFT on slabs in the DFT code, with no zero-point terms. A learned potential proposed the structures, r²SCAN+rVV10 converged them, and any other method is a single point on those. This sort of step hasn't been checked against measurements. In a related check of 14 measured bonds of H, O, Cl and I atoms to metals, r²SCAN+rVV10 overbound by a mean 12% (28% in the four with a halogen), where RPBE erred by 5%. RPBE has no dispersion term, so can put a state that dispersion binds, as it does a large adsorbed molecule, far too high. The methods' agreement is therefore also counted without it."], "members": [{"member": "1", "note": "Its own record lists a doubt. One of its adsorbed product's ligands still sits in a hollow of the terrace.", "r²SCAN+rVV10": 6.12, "rev-vdW-DF2": 5.82, "RPBE": 3.57}, {"member": "4", "note": "Its own record lists a doubt.", "r²SCAN+rVV10": 5.95, "rev-vdW-DF2": 5.73, "RPBE": 3.3}], "agreement": {"margin": 0.03, "all methods but RPBE": {"on_each_member's_sign": {"agree": 2, "disagree": 0}, "on_each_pair's_order": {"agree": 1, "disagree": 0}}, "all methods": {"on_each_member's_sign": {"agree": 2, "disagree": 0}, "on_each_pair's_order": {"agree": 1, "disagree": 0}}, "rev-vdW-DF2 against r²SCAN+rVV10": {"on_each_member's_sign": {"agree": 2, "disagree": 0}, "on_each_pair's_order": {"agree": 1, "disagree": 0}, "mean_difference": -0.26, "mean_absolute_difference_as_percent_of_the_mean_size": 4.3, "mean_absolute_difference_in_changes_between_members_as_percent_of_their_mean_size": 47.1}, "RPBE against r²SCAN+rVV10": {"on_each_member's_sign": {"agree": 2, "disagree": 0}, "on_each_pair's_order": {"agree": 1, "disagree": 0}, "mean_difference": -2.6, "mean_absolute_difference_as_percent_of_the_mean_size": 43.1, "mean_absolute_difference_in_changes_between_members_as_percent_of_their_mean_size": 58.8}}}, {"quantity": "the reaction energy, to the product in the gas, in eV", "methods_and_checks": ["Plane-wave PAW DFT on slabs in the DFT code, with no zero-point terms. A learned potential proposed the structures, r²SCAN+rVV10 converged them, and any other method is a single point on those. This sort of step hasn't been checked against measurements. In a related check of 14 measured bonds of H, O, Cl and I atoms to metals, r²SCAN+rVV10 overbound by a mean 12% (28% in the four with a halogen), where RPBE erred by 5%. RPBE has no dispersion term, so can put a state that dispersion binds, as it does a large adsorbed molecule, far too high. The methods' agreement is therefore also counted without it."], "members": [{"member": "1", "note": "Its own record lists a doubt. One of its adsorbed product's ligands still sits in a hollow of the terrace.", "r²SCAN+rVV10": 6.47, "rev-vdW-DF2": 6.23, "RPBE": 4.3}, {"member": "4", "note": "Its own record lists a doubt.", "r²SCAN+rVV10": 6.34, "rev-vdW-DF2": 6.15, "RPBE": 3.98}], "agreement": {"margin": 0.03, "all methods but RPBE": {"on_each_member's_sign": {"agree": 2, "disagree": 0}, "on_each_pair's_order": {"agree": 1, "disagree": 0}}, "all methods": {"on_each_member's_sign": {"agree": 2, "disagree": 0}, "on_each_pair's_order": {"agree": 1, "disagree": 0}}, "rev-vdW-DF2 against r²SCAN+rVV10": {"on_each_member's_sign": {"agree": 2, "disagree": 0}, "on_each_pair's_order": {"agree": 1, "disagree": 0}, "mean_difference": -0.215, "mean_absolute_difference_as_percent_of_the_mean_size": 3.4, "mean_absolute_difference_in_changes_between_members_as_percent_of_their_mean_size": 38.5}, "RPBE against r²SCAN+rVV10": {"on_each_member's_sign": {"agree": 2, "disagree": 0}, "on_each_pair's_order": {"agree": 1, "disagree": 0}, "mean_difference": -2.26, "mean_absolute_difference_as_percent_of_the_mean_size": 35.4, "mean_absolute_difference_in_changes_between_members_as_percent_of_their_mean_size": 146.2}}}]}